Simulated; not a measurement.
{"what": "The least recoil energy that knocks ZrF off a surface, as in sputtering and in the ion step of plasma atomic layer etching", "surface": "fluorinated monoclinic ZrO₂(001), with 7.5 bridging F per nm²", "kick": "It's given to the group ZrF, led by its Zr, with ligands that it shared with its neighbours, along the outward normal. All its atoms get the same velocity, whereas a real collision usually hits one. Of a recoil of the Zr alone, only 83% would be the motion of the group as a whole, so its threshold could be quite different.", "series": "Other records change the material, its ending, the modifier, its coverage, the kicked atoms or the angle.", "method": "Born–Oppenheimer molecular dynamics in plane-wave PAW DFT, with r²SCAN in VASP, a cutoff of 400 eV and no dipole correction. It has Γ alone, Gaussian smearing of 0.08 eV, whose free energy it follows, and the PAW files F, O and Zr_sv.", "search": "The kicked atoms are given one common velocity, and the rest start still, at 0 K. Velocity Verlet moves them on VASP's forces, with no thermostat and a time step that keeps each move under about 0.1 Å. As bonds stretch, the electrons are solved again from spin-polarised starts, and a lower state is taken. A trial near the threshold then goes back to about where that state became the lower. The energy that it still gains is added to the outward motion of the kicked atoms and their ligands. A trial ends once the leading atom has turned back, or has come clear, with whatever it carries, by 2.5 Å more than the covalent radii's sum and at least 4 Å, or by 0.8 Å less once it's over the whole slab and pulled by under 0.2 eV/Å. One that does neither in 1.6 ps or 700 steps, or that nears the slab's next image, counts as not leaving. One that is clear counts as leaving if it has energy to spare. That is its kinetic energy along the normal, less the binding that remains and the numerical drift of the total energy, of which a hot molecule, or one with atoms that weren't kicked, is charged only its rise's share. The binding comes from the slab and the fragment calculated apart, each neutral and as it stands. Kicks are tried until one that takes it off and one that doesn't lie within 6%. That assumes that a stronger kick never does less, which can fail where the atom runs into others or can take them with it. Where that seemed likely, a weaker kick was tried too.", "limits": "This is one site and one direction, and counts only the first flight. What leaves is taken to be neutral, and the electrons stay in their lowest state that was found. Their total spin is free to change, which a real flight may be too quick for, and would then cost more. There are no vibrations, which would spread the threshold, and no spin–orbit coupling, which would lower it for a heavy open-shell atom. It isn't the ion energy at which sputtering begins, since an ion passes on only part of its energy, and that has to be turned outwards.", "check_against_measurements": "Three thresholds in r²SCAN were checked against electron-beam damage. A threshold's largest part is the energy to free an atom, which was checked by 24 elements' cohesive energies, without zero-point or spin–orbit terms. In r²SCAN those are a mean of 0.36 eV (6%) off, and the differences between elements 0.51 eV (25%), of which 94% have the right sign. The three thresholds meet the marks that were set beforehand, and those differences miss theirs, of 20%. Neither check has a surface of this sort, so it's unchecked.", "slab": "Zr₃₂F₁₆O₅₆, over 107 Å². The slab was cut from the bulk crystal, with 4 trilayers, of which the lowest is held. Water was split on it, at places that were sought with the learned potential PET-MAD and ranked in r²SCAN+rVV10, and each OH was then replaced by F. Its back has the same ending, which is held too. Its lattice is r²SCAN+rVV10's, from our DFT code. Its free atoms were relaxed in r²SCAN in VASP, to a largest force of 0.04 eV/Å.", "threshold_in_r²SCAN": {"eV": 12.0, "between_eV": [11.64, 12.28], "found": "where the spare energy vanishes, by interpolation", "the_Zr_leaves_just_above_it_as": "ZrF₂O"}, "the_kicked_atoms": {"about": "In r²SCAN, before the kick. Bader's charges scatter by about 0.1 e between like atoms.", "kicked_mass_Da": 110.2, "depth_of_the_Zr_under_the_highest_atom_Å": 1.14, "bonds_to_the_rest_Å": {"Zr–O": [1.94, 2.05, 2.12, 2.18], "Zr–F": [2.14], "F–Zr": [2.14]}, "bonds_within_the_group_Å": {"Zr–F": [2.11]}, "in_the_way": "Going straight, a kicked Zr would pass 1.71 Å from O 96. They're 1.94 Å apart at rest, and their covalent radii sum to 2.41. That atom is carried off too.", "Bader_charges_e": {"the_kicked_Zr": 2.66, "the_whole_group": 1.91, "mean_of_the_atoms_that_hold_it": {"F": -0.77, "O": -1.29, "Zr": 2.69}}, "the_slab's_gap_on_these_k_points_eV": 4.43}, "frozen_removal_energy": {"about": "The energy to take the kicked atoms far away with every atom frozen, theirs and the slab's, as single points on the r²SCAN structure. The slab and the free atoms are each neutral, and each the lowest that a few starting spins led to. The other methods start from r²SCAN's electronic states, and only rVV10 has long-range dispersion. Nothing relaxes, so it's more than a desorption energy.", "eV": {"r²SCAN": 19.84, "r²SCAN+rVV10": 20.24, "PBEsol": 20.19, "RPBE": 17.72, "HSE06": 19.95}, "the_methods": "agree that it costs energy", "spread_eV": 2.52, "spread_%_of_r²SCAN's": 12.7, "moments_in_r²SCAN_μB": {"free ZrF": 3, "the slab that is left": 3.0}}, "trials_in_r²SCAN": [{"kick_eV": 11.64, "outcome": "ZrF₂O comes clear, but would fall back", "after_fs": 617, "steps_calculated": 213, "highest_rise_of_the_group's_centre_Å": 4.71, "binding_that_remains_eV": 0.13, "spare_eV": -0.3, "drift_of_the_total_energy_%_of_the_kick": 7.2}, {"kick_eV": 12.28, "outcome": "ZrF₂O leaves", "after_fs": 234, "steps_calculated": 87, "highest_rise_of_the_group's_centre_Å": 4.17, "binding_that_remains_eV": 0.23, "spare_eV": 0.27, "drift_of_the_total_energy_%_of_the_kick": 3.1}, {"kick_eV": 12.88, "outcome": "ZrF₂O leaves", "after_fs": 213, "steps_calculated": 82, "highest_rise_of_the_group's_centre_Å": 4.39, "binding_that_remains_eV": 0.29, "spare_eV": 0.74, "drift_of_the_total_energy_%_of_the_kick": 3.0}, {"kick_eV": 16.85, "outcome": "ZrF₂O leaves", "after_fs": 138, "steps_calculated": 68, "highest_rise_of_the_group's_centre_Å": 4.63, "kinetic_energy_along_the_normal_eV": 4.86, "binding_that_remains_eV": 0.27, "spare_eV": 4.39, "drift_of_the_total_energy_%_of_the_kick": 1.6}, {"kick_eV": 28.08, "outcome": "ZrF₂O leaves", "after_fs": 95, "steps_calculated": 66, "highest_rise_of_the_group's_centre_Å": 4.97, "kinetic_energy_along_the_normal_eV": 13.71, "binding_that_remains_eV": 0.29, "spare_eV": 13.22, "drift_of_the_total_energy_%_of_the_kick": 0.9}], "the_slowest_flight_that_left": {"about": "In r²SCAN, after the kick of 12.28 eV. The rise, the kinetic energy and the pull are along the normal, for the centre of mass of the kicked atoms with any ligands that hung on them, less any that have broken away. Their moment is that within the PAW spheres, which hold only part of it.", "columns": ["fs", "rise_Å", "kinetic_energy_eV", "the_cell's_potential_energy_eV", "pull_back_eV_per_Å", "moment_μB"], "rows": [[13.1, 0.58, 9.82, 2.08, 5.8, 0.0], [24.33, 1.02, 7.57, 3.55, 4.57, 0.0], [39.8, 1.54, 5.42, 5.19, 3.84, 0.0], [56.89, 2.02, 3.79, 6.92, 3.5, 0.0], [79.88, 2.51, 1.71, 7.75, 3.15, 0.0], [111.5, 3.03, 1.41, 7.99, 2.55, 0.0], [149.72, 3.5, 0.37, 8.42, 1.86, 0.0], [212.71, 4.02, 0.3, 8.99, -0.11, 0.0]], "hardest_pull_eV_per_Å": 5.92, "at_a_rise_of_Å": 0.49, "as_ZrF₂O_comes_clear": {"angle_from_the_normal_deg": 25, "kinetic_energy_of_its_sideways_motion_eV": 0.15, "kinetic_energy_of_its_rotation_and_vibration_eV": 0.94, "kinetic_energy_of_the_slab_eV": 1.65, "largest_move_of_an_atom_of_the_slab_Å": 0.79}}, "tests_of_the_method": {"The frozen removal energy in r²SCAN on a shifted 2×2 mesh": {"eV": 19.88, "difference_eV": 0.04, "difference_%": 0.2}, "The whole search in r²SCAN in a cell of twice the area, which may have fewer k-points": {"eV": 11.85, "difference_eV": -0.13, "difference_%": -1.0, "between_eV": [11.64, 12.28]}}, "structure": {"about": "In Å, with atoms counted from 0.", "cell": [[10.255, 0.0, 0.0], [0.0, 10.464, 0.0], [0.0, 0.0, 24.5]], "symbols": ["F", "F", "F", "F", "O", "O", "O", "O", "F", "F", "F", "F", "Zr", "Zr", "Zr", "Zr", "Zr", "Zr", "Zr", "Zr", "O", "O", "O", "O", "O", "O", "O", "O", "O", "O", "O", "O", "O", "O", "O", "O", "Zr", "Zr", "Zr", "Zr", "Zr", "Zr", "Zr", "Zr", "O", "O", "O", "O", "O", "O", "O", "O", "O", "O", "O", "O", "O", "O", "O", "O", "Zr", "Zr", "Zr", "Zr", "Zr", "Zr", "Zr", "Zr", "O", "O", "O", "O", "O", "O", "O", "O", "O", "O", "O", "O", "O", "O", "O", "O", "Zr", "Zr", "Zr", "Zr", "Zr", "Zr", "Zr", "Zr", "F", "F", "F", "F", "O", "O", "O", "O", "F", "F", "F", "F"], "positions": [[4.083, 1.178, 2.0], [9.21, 6.41, 2.0], [9.21, 1.178, 2.001], [4.082, 6.41, 2.001], [9.414, 3.775, 2.249], [4.286, 3.775, 2.25], [4.286, 9.007, 2.25], [9.413, 9.007, 2.25], [1.43, 0.992, 2.605], [1.429, 6.222, 2.605], [6.557, 0.99, 2.606], [6.558, 6.223, 2.606], [3.063, 10.194, 3.159], [3.063, 4.962, 3.159], [8.192, 4.962, 3.159], [8.191, 10.194, 3.16], [0.014, 2.413, 3.381], [0.015, 7.645, 3.381], [5.142, 2.413, 3.381], [5.143, 7.645, 3.382], [1.687, 8.81, 3.772], [6.816, 3.578, 3.772], [1.687, 3.578, 3.772], [6.815, 8.811, 3.773], [3.662, 6.481, 4.479], [3.662, 1.249, 4.48], [8.79, 6.48, 4.48], [8.789, 1.249, 4.48], [9.201, 3.918, 4.792], [4.073, 3.918, 4.792], [4.073, 9.151, 4.793], [9.201, 9.15, 4.793], [0.892, 6.83, 5.277], [0.892, 1.598, 5.277], [6.02, 1.598, 5.277], [6.02, 6.831, 5.277], [2.493, 8.032, 5.703], [2.492, 2.8, 5.703], [7.62, 2.8, 5.703], [7.62, 8.032, 5.703], [4.767, 5.459, 6.133], [4.767, 0.227, 6.133], [9.894, 5.459, 6.133], [9.894, 0.227, 6.133], [1.287, 9.474, 6.499], [6.415, 4.242, 6.499], [1.287, 4.242, 6.499], [6.415, 9.474, 6.499], [3.198, 6.565, 7.087], [8.325, 6.566, 7.088], [3.198, 1.333, 7.087], [8.325, 1.333, 7.088], [3.654, 9.116, 7.393], [8.781, 9.116, 7.393], [3.654, 3.884, 7.393], [8.781, 3.884, 7.393], [5.562, 0.974, 7.988], [0.435, 6.206, 7.988], [0.435, 0.974, 7.988], [5.562, 6.206, 7.988], [2.089, 10.223, 8.351], [2.089, 4.991, 8.351], [7.216, 10.223, 8.351], [7.216, 4.991, 8.351], [4.355, 2.425, 8.781], [4.355, 7.657, 8.781], [9.483, 7.657, 8.781], [9.482, 2.425, 8.781], [5.972, 3.604, 9.192], [0.844, 8.836, 9.192], [5.972, 8.836, 9.192], [0.844, 3.604, 9.192], [2.771, 1.303, 9.704], [7.899, 1.303, 9.704], [7.898, 6.535, 9.705], [2.771, 6.535, 9.704], [3.204, 9.209, 10.0], [3.204, 3.976, 10.0], [8.331, 9.209, 10.0], [8.332, 3.976, 10.0], [5.14, 1.67, 10.741], [0.012, 6.902, 10.74], [0.012, 1.67, 10.74], [5.139, 6.902, 10.74], [6.832, 2.801, 11.103], [6.832, 8.033, 11.103], [1.705, 2.801, 11.103], [1.705, 8.033, 11.104], [3.773, 0.273, 11.347], [3.772, 5.505, 11.347], [8.9, 5.505, 11.347], [8.9, 0.273, 11.347], [5.438, 4.26, 11.848], [5.438, 9.493, 11.847], [0.31, 4.261, 11.847], [0.31, 9.493, 11.848], [2.532, 1.444, 12.265], [7.659, 1.444, 12.265], [7.659, 6.676, 12.265], [2.532, 6.676, 12.265], [7.904, 4.036, 12.487], [2.776, 9.268, 12.487], [2.776, 4.036, 12.487], [7.904, 9.269, 12.487]], "held_atoms": [0, 1, 2, 3, 4, 5, 6, 7, 8, 9, 10, 11, 12, 13, 14, 15, 16, 17, 18, 19, 20, 21, 22, 23, 24, 25, 26, 27], "kicked_atoms": [88, 101], "direction_of_the_kick": [0, 0, 1], "moves_of_over_0.2_Å_by_the_end_of_the_trial_at_12.28_eV": {"Zr 64": [0.09, -0.12, 0.22], "Zr 65": [-0.15, 0.11, 0.15], "O 70": [-0.09, 0.1, 0.27], "O 76": [-0.06, -0.19, 0.13], "O 82": [0.05, -0.23, 0.16], "O 83": [-0.03, -0.09, 0.29], "Zr 85": [0.09, -0.29, 0.06], "Zr 88": [0.75, -0.06, 4.15], "Zr 89": [-0.12, -0.07, 0.16], "Zr 90": [0.2, -0.14, 0.19], "Zr 91": [-0.14, -0.01, 0.24], "F 92": [-0.01, 0.13, 0.19], "F 93": [-0.43, -0.81, 3.67], "F 94": [0.22, 0.09, 0.33], "F 95": [-0.09, -0.11, 0.16], "O 96": [0.32, -1.2, 3.01], "O 98": [0.35, 0.04, 0.14], "O 99": [0.07, 0.17, 0.12], "F 101": [2.47, 2.81, 4.24], "F 102": [0.15, -0.59, 0.06], "F 103": [-0.78, 0.12, -0.08]}}, "run_times": ["r²SCAN relaxation in VASP, 2 runs (104 to 208 atoms): 657 to 1,825 s each on 32 vCPUs (Intel Xeon).", "single point in VASP (r²SCAN), 11 runs (100 to 204 atoms): 114 to 2,823 s each on 32 vCPUs (AMD EPYC, Intel Xeon).", "single points of a free atom or molecule in VASP, in several spin states (r²SCAN), 8 runs (2 to 4 atoms): 140 to 966 s each on 16 vCPUs (AMD EPYC, Intel Xeon).", "a leg of a r²SCAN trajectory in VASP, 23 runs (104 to 208 atoms): 1,171 to 7,839 s each on 32 vCPUs (AMD EPYC, Intel Xeon).", "single points in VASP (r²SCAN, r²SCAN+rVV10, PBEsol, RPBE), 2 runs (102 to 104 atoms): 199 to 731 s each on 32 vCPUs (AMD EPYC).", "single points of a free atom or molecule in VASP, in several spin states (r²SCAN, r²SCAN+rVV10, PBEsol, RPBE) (2 atoms): 612 s on 16 vCPUs (AMD EPYC).", "r²SCAN single point in VASP, with Bader's charges by critic2 (104 atoms): 147 s on 32 vCPUs (AMD EPYC).", "single points in VASP (r²SCAN, HSE06), 2 runs (102 to 104 atoms): 850 to 1,662 s each on 32 vCPUs (AMD EPYC, Intel Xeon).", "single points of a free atom or molecule in VASP, in several spin states (r²SCAN, HSE06) (2 atoms): 826 s on 16 vCPUs (AMD EPYC)."]}